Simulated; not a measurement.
{"formula": "Zr2Au4Al3", "space_group": "Cmce", "property": "magnetic ground state among collinear orders", "method": {"name": "r²SCAN", "program": "dft", "known_error": "On metals with no moment on V to Ni or in an f shell in our tests, it told rightly whether a magnet has a net moment or is an antiferromagnet in 4 of 7, gave moments to 7 of 18 that have no magnetic order, and made weak magnets' moments several times too large. Its competing phases and elements may have used any of our builds. Put on one zero, their energies agreed within 0.13 meV per atom in nine of ten, but about one magnetic run in fifty ended in another state."}, "notes": ["The moments are spins alone, and a site's is that within a sphere whose radius is about 0.4 of its atom's shortest bond.", "The values with spin–orbit coupling rest on a further run, with no atom moved and the spins started along c. All the others leave it out.", "The polarisation is averaged over about 0.1 eV."], "caution": "Some of these results are doubtful; see the notes after them.", "values": {"magnetic_order": "ferromagnetic", "kind_of_order_is_decided_in_this_method": false, "net_moment_μB_per_formula_unit": 0.75, "magnetisation_T": 0.055, "site_moments_μB": {"Zr": 0.22}, "spin_polarisation_at_fermi_level_percent": 2, "with_spin_orbit": {"sizes_of_spin_moments_μB": {"Zr": 0.18}, "net_spin_moment_μB_per_formula_unit": 0.6}, "without_it_on_the_same_k_points": {"sizes_of_spin_moments_μB": {"Zr": 0.22}, "net_spin_moment_μB_per_formula_unit": 0.73}, "list_of_orders": [{"order": "parallel spins", "energy_meV_per_magnetic_atom": 0}, {"order": "spins opposed in all of the Zr–Zr pairs at 5.56 Å", "energy_meV_per_magnetic_atom": 0.8}, {"order": "no moments", "energy_meV_per_magnetic_atom": 1.6}]}, "structure": {"cell": {"a": 5.695, "b": 15.099, "c": 7.465}, "sites": [["Zr", "8f", 0, 0.1006, 0.3951], ["Au", "8e", 0.25, 0.4371, 0.25], ["Au", "8f", 0, 0.1758, 0.0217], ["Al", "4a", 0, 0, 0], ["Al", "8e", 0.25, 0.263, 0.25]], "relaxed_in": "r²SCAN", "starting_structure": "a calculated one from the Alexandria database"}, "ground_state": {"method": "r²SCAN", "program": "dft", "energy_above_hull_meV_per_atom": 38}, "notes_on_the_results": {"notes": ["By their coarse meshes of k-points, the list's energies can be several meV off.", "The magnetic order is undecided, since the lowest states are too close to rank with confidence. One of them has opposed spins and no net moment, and the values are for another. DFT often gives a metal weak moments that the real one lacks, so this one's may not be real.", "This is the lowest state found from 12 collinear starts. The list's distances and energies, per Zr, are from rougher runs with fewer k-points, on the structure relaxed from parallel spins. With the full k-points, and relaxed only where that promised a gain, the best other state lies 1.8 meV per Zr higher."]}}